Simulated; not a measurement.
{"material": "amorphous SiO₂/largely crystalline HfO₂ with an oxide layer of Tb, at 10.9×10¹⁴ cations/cm²", "family": "thinner and thicker dipole layers between amorphous silica and largely crystalline hafnia", "design": {"dopant": "Tb", "codopant": null, "share": 50, "cations": 12}, "added_cations_1e14_per_cm2": {"Tb": 10.88}, "method": "Learned potentials made this structure. NEP89 quenched the two films, and PET-MAD relaxed them, and then, with every mass set to 25 u, melted the middle of the stack at 5000 K, held it at 3200 K for 4.5 ps, cooled it to 1400 K in 9 ps and then to 100 K, and relaxed it. r²SCAN in our DFT code at 500 eV (PAW, Γ point, dipole correction) then relaxed it for up to 12 steps, towards 0.12 eV/Å. Atoms tagged 0 stayed where the potentials put them, and those tagged 2 moved as one body. The undoped stacks' and crystalline oxides' values were calculated beforehand in our DFT code, with the same PAW files. A threshold shift is the vacuum step of a blank, which is the same stack with a layer of HfO₂, less this stack's. The learned potential is poor for open 4f shells, so it melted Y in place of Tb, and only the DFT relaxation tells the two apart. There Tb is trivalent, with its 4f electrons held in the core, so their levels are left out of the gap. The blank's layer has as many cations as this one. What HSE06 adds to the blank is taken from a blank with eight. No cell was tested for whether bonds still join the silica to the hafnia.", "check_against_measurements": "At this dose the method failed its check. With La, Al and Y, mean shifts from the blank were 0.37 V off, where predicting no shift gives 0.29, though the three came out in the measured order. From the stack with no layer, which wasn't the check's zero, they were 0.20 V off. The measured values were interpolated or scaled from other doses, and the other elements and quantities are unchecked at this one. No measured shift was compared for Tb.", "limits": "There is no silicon channel, gate metal or fixed charge, and the layer was put at the interface by hand. The potentials have no explicit long-range electrostatics. PET-MAD's energies favour large dipoles more than r²SCAN's do, so it probably exaggerates differences between layers. The slab's free faces can set its gap. The melt's height is fixed by an assumed volume for each oxide, which the added thickness mostly repeats.", "note": "This is one small glass. Its step scatters from glass to glass by 0.6 to 1.2 V, depending on the layer, so only the mean of many is a prediction. A state's shares are as our DFT code divides it among the atoms, and another division would give other shares.", "caution": "Some of these results are doubtful; see the notes after them.", "zero_of_the_shifts": "The blank only adds HfO₂ to HfO₂, which should shift nothing, yet its vacuum step lies 0.41 ± 0.05 V from that of the stack with no layer, for an unknown cause. So the zero of these shifts is unsure by about that much, and those from the blank were mostly more negative than the measured ones.", "threshold_shift_of_all_cells_V": {"mean": -0.633, "standard_error": 0.089, "cells": 128, "mean_from_the_stack_with_no_layer": -0.223}, "r2SCAN": {"vacuum_step_hafnia_less_silica_eV": -1.593, "slab_gap_eV": 4.089, "highest_filled_state_shares": {"O": 0.95, "Si": 0.0, "Hf": 0.04, "Tb": 0.01}, "lowest_empty_state_shares": {"O": 0.52, "Si": 0.01, "Hf": 0.37, "Tb": 0.11}, "threshold_shift_V": 0.892, "largest_force_left_eV_per_angstrom": 0.08, "dopants": {"Tb": {"effective_coordination_number": 5.48, "oxygen_bond_angstrom": 2.274, "share_of_its_oxygens_on_Si": 0.51, "share_of_its_oxygens_on_Hf": 0.44}}, "Si_O_Si_bridges": 39, "oxygens_on_one_Si": 18, "O_O_bonds": 0}, "structure_from_the_learned_potentials": {"cell_angstrom": [10.5, 10.5, 31.0], "elements": "O O O O O O Si Si O Si Si O Si Si O O O Si O O O O O Si O Si O O O O O O Si O O Si Si Si O Si O O O O Si O O O Si O O Si Si Si O Si O O O Si O Si O O O Si O O O Si O O O Hf O Hf O O Hf O O O O O Hf Hf O O O O O O Hf O Hf O O O O Hf O O O O O O Hf Hf Hf Hf O O Hf O O O Hf Hf O O O Hf O O O Hf Hf Hf O Hf O O O Hf Hf O O Hf O O O O O Hf O Tb O O O Tb Tb O O O O Tb O Tb Tb O Tb O O Tb O O Tb Tb O Tb O O O Tb", "tags": "010010110101110000001111100001100101110110010101000011100010001111111111211221122212122212112112111122211112121122222122212122222121121112112111111111111111111111111111111111", "positions_angstrom": [[6.141, 8.973, 7.552], [8.203, 3.334, 11.057], [9.391, 1.949, 9.311], [10.166, 5.298, 6.505], [1.062, 7.948, 10.225], [6.963, 2.756, 8.664], [8.352, 3.184, 9.437], [2.065, 0.249, 13.371], [1.742, 6.793, 5.733], [4.612, 8.787, 10.712], [8.683, 5.002, 7.112], [8.747, 0.308, 11.396], [7.909, 1.546, 14.558], [4.448, 9.466, 14.947], [5.403, 3.307, 6.706], [3.148, 7.397, 7.91], [1.824, 9.548, 8.235], [3.17, 6.574, 6.506], [3.683, 3.306, 8.684], [4.172, 9.455, 9.301], [5.449, 9.801, 11.606], [10.206, 0.214, 17.588], [0.028, 3.258, 12.414], [3.659, 3.532, 10.32], [5.409, 7.449, 10.249], [0.199, 6.823, 6.256], [8.494, 9.266, 6.828], [4.538, 7.1, 5.777], [6.724, 8.22, 5.256], [4.613, 2.542, 11.117], [2.183, 4.484, 13.337], [7.877, 6.436, 6.89], [0.592, 8.653, 8.822], [2.126, 3.409, 10.858], [10.077, 9.801, 9.305], [9.024, 0.403, 9.836], [1.736, 8.318, 11.664], [7.398, 6.116, 12.336], [7.638, 0.006, 9.066], [8.968, 3.622, 12.436], [3.486, 0.558, 18.531], [3.407, 5.007, 6.757], [8.854, 4.558, 8.685], [1.13, 7.423, 12.857], [5.357, 8.448, 6.195], [7.792, 2.061, 16.103], [4.016, 9.436, 6.537], [2.495, 5.83, 15.632], [8.147, 7.855, 6.046], [7.968, 3.675, 6.426], [6.979, 1.038, 6.718], [7.304, 10.127, 7.539], [2.51, 7.381, 16.217], [5.427, 5.862, 10.125], [6.333, 5.83, 13.561], [4.506, 4.257, 7.673], [0.11, 7.644, 7.658], [5.345, 5.358, 8.586], [6.514, 1.152, 13.834], [3.329, 9.028, 7.985], [9.567, 7.525, 5.278], [6.842, 2.643, 7.054], [8.761, 0.208, 14.422], [1.196, 0.004, 14.636], [0.968, 7.792, 16.006], [4.832, 0.823, 17.6], [4.157, 5.072, 10.808], [3.494, 8.13, 15.088], [7.78, 7.646, 12.39], [1.638, 3.307, 12.399], [1.631, 9.921, 12.054], [2.263, 1.852, 12.974], [10.265, 3.539, 25.742], [1.469, 6.603, 21.589], [6.914, 5.201, 22.066], [10.263, 10.229, 24.216], [5.014, 9.111, 23.929], [8.762, 7.748, 19.701], [4.953, 6.857, 21.647], [5.013, 6.389, 23.73], [5.014, 3.859, 23.92], [6.761, 3.54, 25.739], [1.434, 5.116, 20.18], [8.513, 9.114, 23.924], [3.292, 4.043, 20.362], [6.763, 4.978, 24.21], [10.266, 6.345, 25.682], [10.261, 1.096, 25.693], [6.62, 0.035, 21.807], [1.512, 9.109, 23.925], [1.223, 0.053, 19.98], [10.184, 7.766, 21.958], [1.512, 7.637, 25.313], [3.238, 5.284, 22.058], [1.241, 1.433, 18.253], [8.514, 3.864, 23.928], [5.028, 2.791, 20.135], [8.311, 5.469, 16.296], [10.21, 5.19, 22.069], [4.977, 1.468, 21.703], [5.021, 1.138, 23.732], [8.513, 6.392, 23.727], [3.26, 8.785, 25.744], [3.171, 7.782, 21.672], [3.467, 4.555, 18.368], [10.262, 2.41, 21.651], [10.349, 3.828, 20.27], [1.513, 2.39, 25.318], [8.549, 6.556, 21.613], [5.013, 7.638, 25.316], [8.17, 2.615, 20.01], [6.213, 0.353, 18.396], [10.266, 4.976, 24.21], [3.264, 6.342, 25.686], [1.518, 6.386, 23.728], [10.262, 8.786, 25.741], [3.263, 10.223, 24.215], [10.218, 9.139, 20.471], [6.763, 6.346, 25.685], [6.764, 8.787, 25.742], [8.514, 1.144, 23.733], [1.607, 1.31, 21.62], [1.515, 3.857, 23.924], [8.653, 10.499, 19.981], [3.265, 3.537, 25.741], [3.264, 4.975, 24.211], [8.512, 7.642, 25.312], [5.015, 2.392, 25.315], [3.266, 1.095, 25.685], [8.39, 1.301, 21.618], [1.509, 1.137, 23.735], [6.736, 2.556, 22.029], [4.648, 3.604, 14.531], [6.764, 10.229, 24.217], [6.682, 3.957, 20.475], [10.233, 10.437, 22.103], [9.054, 7.819, 14.952], [8.514, 2.391, 25.319], [3.351, 0.045, 21.837], [1.757, 2.603, 19.938], [6.768, 1.097, 25.693], [10.204, 2.805, 18.472], [6.723, 4.686, 18.33], [8.161, 6.083, 18.161], [4.604, 10.314, 16.302], [3.218, 3.704, 16.424], [3.23, 2.579, 21.944], [5.876, 8.91, 14.463], [5.002, 2.355, 17.034], [7.366, 9.741, 12.642], [4.819, 6.328, 18.196], [5.253, 5.788, 16.037], [6.838, 7.718, 21.613], [8.342, 2.925, 13.759], [4.952, 8.029, 19.798], [3.027, 9.095, 19.768], [3.127, 7.684, 17.672], [6.466, 3.918, 16.091], [4.058, 5.63, 13.913], [1.22, 7.904, 19.95], [4.684, 1.898, 13.083], [3.677, 10.444, 13.823], [3.359, 8.101, 11.564], [0.095, 6.439, 14.366], [1.897, 2.158, 16.624], [8.685, 5.166, 19.985], [7.007, 7.21, 15.298], [10.178, 9.592, 15.684], [8.806, 5.249, 12.732], [8.418, 1.417, 18.17], [6.87, 7.496, 17.73], [5.045, 5.398, 20.271], [6.785, 5.501, 10.953], [6.872, 9.066, 19.797]]}, "structure_after_r2SCAN": {"cell_angstrom": [10.5, 10.5, 31.0], "elements": "O O O O O O Si Si O Si Si O Si Si O O O Si O O O O O Si O Si O O O O O O Si O O Si Si Si O Si O O O O Si O O O Si O O Si Si Si O Si O O O Si O Si O O O Si O O O Si O O O Hf O Hf O O Hf O O O O O Hf Hf O O O O O O Hf O Hf O O O O Hf O O O O O O Hf Hf Hf Hf O O Hf O O O Hf Hf O O O Hf O O O Hf Hf Hf O Hf O O O Hf Hf O O Hf O O O O O Hf O Tb O O O Tb Tb O O O O Tb O Tb Tb O Tb O O Tb O O Tb Tb O Tb O O O Tb", "tags": "010010110101110000001111100001100101110110010101000011100010001111111111211221122212122212112112111122211112121122222122212122222121121112112111111111111111111111111111111111", "positions_angstrom": [[6.141, 8.973, 7.552], [8.091, 3.216, 11.028], [9.391, 1.949, 9.311], [10.166, 5.298, 6.505], [1.034, 7.823, 10.147], [6.963, 2.756, 8.664], [8.342, 3.175, 9.42], [1.953, 0.003, 13.313], [1.742, 6.793, 5.733], [4.576, 8.741, 10.691], [8.683, 5.002, 7.112], [8.744, 0.295, 11.382], [7.9, 1.306, 14.399], [4.353, 9.129, 14.742], [5.403, 3.307, 6.706], [3.148, 7.397, 7.91], [1.824, 9.548, 8.235], [3.17, 6.574, 6.506], [3.683, 3.306, 8.684], [4.172, 9.455, 9.301], [5.362, 9.814, 11.585], [9.966, -0.239, 17.401], [-0.024, 2.992, 12.197], [3.7, 3.499, 10.306], [5.441, 7.424, 10.294], [0.199, 6.823, 6.256], [8.494, 9.266, 6.828], [4.538, 7.1, 5.777], [6.724, 8.22, 5.256], [4.714, 2.501, 10.985], [1.974, 4.178, 13.405], [7.877, 6.436, 6.89], [0.592, 8.653, 8.822], [2.189, 3.322, 10.869], [10.077, 9.801, 9.305], [9.028, 0.407, 9.828], [1.698, 8.119, 11.595], [7.451, 5.957, 12.203], [7.638, 0.006, 9.066], [8.943, 3.414, 12.36], [3.163, 0.187, 18.265], [3.407, 5.007, 6.757], [8.854, 4.558, 8.685], [1.164, 7.106, 12.714], [5.357, 8.448, 6.195], [7.669, 1.73, 15.944], [4.016, 9.436, 6.537], [2.389, 5.521, 15.478], [8.147, 7.855, 6.046], [7.968, 3.675, 6.426], [6.979, 1.038, 6.718], [7.304, 10.127, 7.539], [2.42, 7.079, 15.979], [5.446, 5.835, 10.119], [6.312, 5.676, 13.351], [4.506, 4.257, 7.673], [0.11, 7.644, 7.658], [5.345, 5.358, 8.586], [6.52, 0.98, 13.648], [3.329, 9.028, 7.985], [9.567, 7.525, 5.278], [6.842, 2.643, 7.054], [8.713, -0.055, 14.229], [1.132, -0.228, 14.609], [0.896, 7.502, 15.748], [4.558, 0.445, 17.404], [4.183, 5.04, 10.847], [3.45, 7.754, 14.848], [7.888, 7.469, 12.173], [1.574, 3.052, 12.339], [1.453, 9.686, 12.017], [2.191, 1.581, 12.845], [9.943, 3.012, 25.471], [1.166, 6.113, 21.323], [6.599, 4.696, 21.805], [9.941, 9.702, 23.946], [4.692, 8.584, 23.658], [8.485, 7.271, 19.464], [4.64, 6.362, 21.391], [4.691, 5.862, 23.459], [4.692, 3.332, 23.649], [6.44, 3.013, 25.468], [1.118, 4.645, 19.902], [8.191, 8.587, 23.653], [2.987, 3.567, 20.071], [6.441, 4.451, 23.939], [9.944, 5.818, 25.411], [9.939, 0.569, 25.423], [6.315, -0.471, 21.553], [1.191, 8.582, 23.654], [0.924, -0.41, 19.735], [9.892, 7.266, 21.704], [1.191, 7.11, 25.043], [2.92, 4.784, 21.783], [0.989, 1.019, 18.001], [8.192, 3.337, 23.657], [4.715, 2.307, 19.862], [8.098, 5.084, 16.141], [9.907, 4.679, 21.815], [4.662, 0.975, 21.437], [4.699, 0.611, 23.462], [8.192, 5.864, 23.456], [2.938, 8.258, 25.473], [2.851, 7.289, 21.424], [3.178, 4.102, 18.082], [9.962, 1.903, 21.406], [10.04, 3.34, 20.041], [1.192, 1.863, 25.048], [8.25, 6.067, 21.372], [4.691, 7.111, 25.046], [7.89, 2.154, 19.793], [5.9, -0.034, 18.248], [9.944, 4.449, 23.94], [2.942, 5.815, 25.415], [1.196, 5.859, 23.457], [9.94, 8.259, 25.47], [2.941, 9.696, 23.945], [9.932, 8.658, 20.218], [6.441, 5.819, 25.414], [6.442, 8.26, 25.472], [8.193, 0.617, 23.462], [1.306, 0.824, 21.365], [1.193, 3.33, 23.653], [8.366, 10.018, 19.75], [2.943, 3.01, 25.47], [2.942, 4.448, 23.94], [8.191, 7.114, 25.041], [4.693, 1.865, 25.044], [2.944, 0.568, 25.414], [8.081, 0.806, 21.368], [1.188, 0.61, 23.465], [6.408, 2.054, 21.768], [4.553, 3.258, 14.248], [6.442, 9.702, 23.947], [6.363, 3.466, 20.217], [9.924, 9.929, 21.849], [8.951, 7.418, 14.782], [8.192, 1.864, 25.048], [3.046, -0.456, 21.56], [1.455, 2.141, 19.708], [6.446, 0.57, 25.422], [9.916, 2.35, 18.243], [6.431, 4.258, 18.098], [7.89, 5.644, 17.984], [4.417, 9.897, 16.139], [2.962, 3.302, 16.071], [2.936, 2.086, 21.687], [5.818, 8.674, 14.268], [4.741, 1.95, 16.776], [7.388, 9.535, 12.495], [4.561, 5.869, 17.95], [5.1, 5.434, 15.767], [6.547, 7.21, 21.367], [8.403, 2.712, 13.71], [4.656, 7.526, 19.593], [2.74, 8.633, 19.51], [2.97, 7.383, 17.452], [6.25, 3.51, 15.858], [4.011, 5.32, 13.71], [0.926, 7.425, 19.681], [4.672, 1.46, 12.771], [3.555, 10.128, 13.673], [3.325, 8.027, 11.488], [0.088, 6.056, 14.181], [1.553, 1.846, 16.389], [8.388, 4.683, 19.762], [6.878, 6.909, 15.179], [10.043, 9.224, 15.479], [8.821, 5.047, 12.662], [8.162, 0.956, 17.96], [6.617, 7.085, 17.546], [4.736, 4.906, 20.02], [6.847, 5.404, 10.796], [6.573, 8.587, 19.561]]}, "notes_on_the_results": {"known_limit": "Where our DFT code holds a lanthanide's 4f shell in the core, it uses pslibrary's PAW files with an added f projector. That projector was set by agreement with VASP, so a repeat in VASP isn't wholly independent. "}, "run_times": ["melt and quench of 2 cells with the learned potential PET-MAD, 64 runs (174 atoms): 2,714 to 5,619 s each on 4 vCPUs (AMD EPYC, Intel Xeon).", "r²SCAN relaxation in our DFT code, 128 runs (174 atoms): 144 to 793 s each on 16 vCPUs (AMD EPYC, Intel Xeon).", "HSE06 single point in our DFT code, 4 runs (174 atoms): 538 to 1,112 s each on 16 vCPUs (AMD EPYC, Intel Xeon)."]}